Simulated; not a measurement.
{"formula": "RbCdB3O6", "space_group": "C2/c", "property": "band gap under pressure", "method": {"name": "r²SCAN, from cells of slightly less and more volume with the shape and atoms relaxed, at 0 K", "program": "dft", "known_error": "In our tests of r²SCAN on nine mostly stiff crystals without moments, the gap's dE/d ln V was on average 1.0 eV from the measured one and its dE/dP 7 meV per GPa, though a soft crystal's error per GPa can be many times that."}, "notes": ["The remaining notes are on the crystal's structure and ground state.", "The gap in r²SCAN is typically 20 to 30% too narrow, by our tests."], "structure": {"cell": {"a": 7.409, "b": 13.36, "c": 12.627, "beta": 106.34}, "sites": [["Rb", "8f", 0.1884, 0.0059, 0.3702], ["Cd", "8f", 0.1697, 0.3231, 0.8775], ["B", "8f", 0.0091, 0.3224, 0.4111], ["B", "8f", 0.2342, 0.442, 0.3726], ["B", "8f", 0.2354, 0.2374, 0.6592], ["O", "8f", 0.0774, 0.4198, 0.4099], ["O", "8f", 0.1068, 0.2451, 0.3781], ["O", "8f", 0.1425, 0.3136, 0.6877], ["O", "8f", 0.1469, 0.3067, 0.0584], ["O", "8f", 0.1801, 0.1382, 0.6659], ["O", "8f", 0.1964, 0.0331, 0.1249]], "relaxed_in": "r²SCAN", "starting_structure": "a calculated one from the Materials Project"}, "values": {"gap_slope_with_pressure_meV_per_GPa": 74.0, "gap_slope_with_log_volume_eV": -3.02, "least_direct_gap_slope_with_log_volume_eV": -3.49, "hydrostatic_bulk_modulus_GPa": 40.8}, "ground_state": {"method": "r²SCAN", "program": "dft", "energy_above_hull_meV_per_atom": 11, "band_gap_eV": 4.33, "magnetic_order": "none"}, "notes_on_the_results": {"notes": ["With 2% less and more volume (steps of 0.02 in ln V), and the shape and atoms relaxed, the pressure changes by +0.85 and −0.78 GPa, which is a bulk modulus of 40.8 GPa. Each 1% of volume changes a by 0.22%, b by 0.19% and c by 0.47%, and the angles too.", "The r²SCAN gap changes by +61 meV when squeezed and by −60 meV when stretched, so dE/d ln V is −3.02 eV and dE/dP is 74.0 meV per GPa.", "The least direct gap changes by +71 meV when squeezed and by −69 meV when stretched, so its dE/d ln V is −3.49 eV and its dE/dP is 85.4 meV per GPa."]}, "run_times": {"this_property": ["r²SCAN relaxation in a fixed cell, 7 runs (44 atoms, 75 k-points): from 22 s (3 steps) to 95 s (5 steps) on 16 vCPUs, summing to 5.4 min.", "r²SCAN single point with band energies, 3 runs (44 atoms, 18 k-points, bands at 44 k-points): 35 to 46 s each on 16 vCPUs, summing to 2.0 min.", "Together these used 2.0 vCPU-hours."]}}